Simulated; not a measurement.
{"formula": "MoB3", "space_group": "R-3m", "property": "Raman spectrum", "method": {"name": "harmonic modes at Γ, from force constants by perturbation theory in r²SCAN", "program": "The DFT code, with our own scripts for the modes and their symmetries", "known_error": "In our tests on 8 metals, half of 23 measured Raman lines were met within 2.1%, but three were 13 to 15% off."}, "notes": ["Only a few kinds of bond are examined in naming a mode's motion, so it may also stretch others.", "The lines' areas aren't calculated.", "The k-points can move a metal's low modes far: in our tests a denser mesh raised one by half in one metal, and made a large imaginary one real in another."], "caution": "Some of these results are doubtful; see the notes after them.", "structure": {"cell": {"a": 5.205, "c": 9.353}, "sites": [["Mo", "6c", 0, 0, 0.1647], ["B", "18f", 0.3349, 0, 0]], "relaxed_in": "r²SCAN", "starting_structure": "a calculated one from the Materials Project"}, "values": {"lines_allowed_by_symmetry": 6, "strongest_line_cm-1": null, "strongest_line_percent_of_area": null, "strongest_line_efficiency_1e-9_per_cm_per_sr": null, "total_efficiency_1e-9_per_cm_per_sr": null, "lines": [{"frequency_cm-1": 248, "symmetry": "A1g", "kinetic_energy_and_motion": "Mo 100%"}, {"frequency_cm-1": 255, "symmetry": "Eg", "kinetic_energy_and_motion": "Mo 99%"}, {"frequency_cm-1": 514, "symmetry": "Eg", "kinetic_energy_and_motion": "B 100%"}, {"frequency_cm-1": 750, "symmetry": "Eg", "kinetic_energy_and_motion": "B 99%; stretches B–B"}, {"frequency_cm-1": 897, "symmetry": "Eg", "kinetic_energy_and_motion": "B 100%; stretches B–B"}, {"frequency_cm-1": 962, "symmetry": "A1g", "kinetic_energy_and_motion": "B 100%; stretches B–B"}], "optical_modes_by_where_symmetry_allows_them": {"Raman": "2A1g + 4Eg", "infrared": "2A2u + 3Eu", "neither Raman nor infrared": "A1u + 2A2g"}}, "ground_state": {"method": "r²SCAN", "program": "dft", "energy_above_hull_meV_per_atom": 2, "magnetic_order": "none"}, "notes_on_the_results": {"notes": ["In r²SCAN the crystal has no gap, so any laser would be in resonance.", "A separate calculation of its harmonic spectrum, by frozen waves, found no imaginary mode at its own wavevectors."]}, "run_times": {"this_property": ["r²SCAN DFPT Γ-point phonons with their ground state (8 atoms, 1,350 k-points): 2.1 min on 16 vCPUs (AMD EPYC)."]}}